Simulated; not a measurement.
{"formula": "Eu2HoTaO6", "space_group": "P2_1/c", "property": "lattice thermal conductivity", "of": {"temperature_K": 300}, "method": {"name": "the phonons' Boltzmann equation with three-phonon, four-phonon and isotope scattering but none by spins, and wave-like tunnelling between branches, on forces from r²SCAN", "program": "Our DFT code, phono3py 4.13 and FourPhonon 1.3, with our own scripts for the force constants", "known_error": "In our test of r²SCAN near 300 K on 44 crystals that are bonded in three dimensions, it lay typically 13% above single crystals' measured values and 50% above polycrystals', and one in ten was off by a factor of 2. None of those was a metal or a magnet, or held hydrogen."}, "notes": ["The crystal is taken as perfectly ordered, and any mixing of its elements on one kind of site, as in a solid solution, would usually lower the conductivity, and greatly if their masses differ widely.", "The conductivity is a mean over directions, for the perfect lattice as it is at 0 K, whether or not that survives to this temperature.", "The force constants were fitted to the forces in 70 randomly displaced supercells, with Born charges found by perturbation theory in our DFT code with PBEsol+U, on the crystal as relaxed in that, with a U of 8.8 eV on Eu.", "The forces are those of the antiferromagnetic state that was calculated, at 0 K. Heat that the spins carry is left out, and so is their scattering of phonons. That scattering would lower the lattice's part, above all where the spins are disordered. In our test at 300 K, MnF₂, MnO and MnTe, and NiO and Fe₂O₃ with a U, came out at 0.7 to 1.4 times their measured conductivities, but Cr₂O₃ at 3.4 times.", "The strongest bonds set the cubic forces' share, which says little of a loosely held atom.", "The carriers' medians are weighted by the heat that each mode carries, and that of the free path needn't be the product of the other two. These medians follow whichever modes still carry the heat, so more scattering can raise them.", "Branches are counted from the lowest at each wavevector.", "The phonons' mesh has 315 wavevectors, and a listed mode's share of the heat is that of all its equivalent wavevectors together. The modes nearest Γ also stand for the longer waves that the mesh misses, so their shares, and those of the lowest frequencies, depend on the mesh.", "Tunnelling between branches is in the conductivity, and is left out of the shares of the heat and of the medians.", "The 4f levels of Ho, which scatter phonons and hold heat in a real crystal, are left out.", "The heat capacity and the diffusivity too are the vibrations' alone.", "Wavevectors q are in the reciprocal axes of the conventional cell.", "Our tests of these vibrations against measurement had no crystal with a partly filled 4f shell in the core.", "The remaining notes are on the crystal's structure and ground state.", "Ho is calculated as trivalent, with its 4f electrons held in the core, so their moment and levels are left out. Its PAW file is pslibrary's, regenerated with an added f projector that was set by agreement with VASP.", "r²SCAN can make the volume of a compound of divalent Eu 5% too small.", "r²SCAN puts europium's filled 4f states too high, so the real gap may be much wider than r²SCAN's.", "r²SCAN can choose the wrong magnetic order, or give one to a crystal that really has none."], "caution": "The crystal's structure or ground state is in some doubt; see the notes after the results.", "structure": {"cell": {"a": 5.75, "b": 5.871, "c": 9.983, "beta": 124.93}, "sites": [["Eu", "4e", 0.2621, 0.0456, 0.7497], ["Ho", "2a", 0, 0, 0], ["Ta", "2d", 0.5, 0, 0.5], ["O", "4e", 0.1738, 0.0275, 0.2649], ["O", "4e", 0.2694, 0.6962, 0.0464], ["O", "4e", 0.3582, 0.2233, 0.0509]], "relaxed_in": "r²SCAN", "starting_structure": "a calculated one from the Materials Project"}, "values": {"conductivity_W_per_m_K": 3.9, "conductivity_by_axis_W_per_m_K": {"a": 3.7, "b": 3.9, "c": 4.0}, "isotopically_pure_conductivity_W_per_m_K": 3.9, "conductivity_in_100_nm_grains_W_per_m_K": 2.7, "conductivity_by_axis_within_one_100_nm_grain_W_per_m_K": {"a": 2.6, "b": 2.7, "c": 2.7}, "frequency_below_which_heat_is_carried_in_100_nm_grains_cm-1": {"50%": 62, "90%": 203}, "percent_of_heat_by_the_lowest_three_branches_in_100_nm_grains": 52, "lattice_thermal_diffusivity_mm2_per_s": 1.6, "isochoric_heat_capacity_MJ_per_m3_K": 2.48, "heat_carriers": {"median_free_path_nm": 41, "median_speed_km_per_s": 2.4, "median_lifetime_ps": 14, "percent_of_heat_capacity_that_carries_half_the_heat": 0.48}, "frequency_below_which_heat_is_carried_cm-1": {"50%": 50, "90%": 144}, "percent_of_heat_by_frequency_cm-1": {"0 to 50": 50, "50 to 100": 25, "100 to 150": 16, "150 to 200": 3, "200 to 250": 1, "250 to 300": 1, "over 300": 5}, "percent_of_heat_by_branch": {"1": 20, "2": 19, "3": 28, "4": 1, "5": 1, "6": 1, "7 to 60": 29}, "modes_that_carry_the_most_heat": [{"branch": 3, "at": "q = (1/9, 0, −1/5)", "equivalent_wavevectors": 2, "frequency_cm-1": 39, "speed_km_per_s": 5.1, "lifetime_ps": 41, "percent_of_heat": 4.8}, {"branch": 3, "at": "q = (1/9, 0, 0)", "equivalent_wavevectors": 2, "frequency_cm-1": 40, "speed_km_per_s": 4.8, "lifetime_ps": 38, "percent_of_heat": 4.2}, {"branch": 3, "at": "q = (0, 1/7, 0)", "equivalent_wavevectors": 2, "frequency_cm-1": 42, "speed_km_per_s": 4.9, "lifetime_ps": 31, "percent_of_heat": 4.2}, {"branch": 3, "at": "q = (0, 0, 1/5)", "equivalent_wavevectors": 2, "frequency_cm-1": 44, "speed_km_per_s": 5.2, "lifetime_ps": 28, "percent_of_heat": 3.6}, {"branch": 3, "at": "q = (0, 1/7, 1/5)", "equivalent_wavevectors": 4, "frequency_cm-1": 60, "speed_km_per_s": 4.8, "lifetime_ps": 18, "percent_of_heat": 3.5}, {"branch": 3, "at": "q = (1/9, 1/7, −1/5)", "equivalent_wavevectors": 4, "frequency_cm-1": 58, "speed_km_per_s": 4.7, "lifetime_ps": 16, "percent_of_heat": 3.0}, {"branch": 3, "at": "q = (1/9, 1/7, 0)", "equivalent_wavevectors": 4, "frequency_cm-1": 60, "speed_km_per_s": 4.7, "lifetime_ps": 14, "percent_of_heat": 2.7}, {"branch": 1, "at": "q = (0, 1/7, 0)", "equivalent_wavevectors": 2, "frequency_cm-1": 23, "speed_km_per_s": 2.6, "lifetime_ps": 52, "percent_of_heat": 2.0}], "heat_capacity_weighted_anharmonic_linewidth_percent_of_frequency": 3.0, "cubic_forces_at_classical_thermal_displacements_percent_of_harmonic": 16, "four_phonon_percent_of_heat_carrying_phonons_scattering": 7, "tunnelling_percent_of_conductivity": 11}, "ground_state": {"method": "r²SCAN", "program": "our DFT code", "energy_above_hull_meV_per_atom": 0, "magnetic_order_without_the_4f_moments_of_Ho": "antiferromagnetic"}, "notes_on_the_results": {"notes": ["The conductivity would be 7% higher without four-phonon scattering, and unchanged in the relaxation-time approximation.", "Our own correction for the longest sound waves, which phono3py's mesh samples poorly, gives 16% of the conductivity.", "The grains' walls are taken to scatter every phonon. The conductivity in grains includes 0.42 W/(m K) of tunnelling, which was calculated again with the walls' scattering added to the modes' widths. The values by axis within one grain include tunnelling.", "Tunnelling isn't calculated again for the mean values without four-phonon scattering and with one isotope of each element, but is held at 0.42 W/(m K).", "By the fitted force constants, the lowest optical mode at Γ is 71 cm⁻¹, with 60% of its kinetic energy on Eu, 16% on Ta and 14% on Ho; and the lowest mode of the waves that double the cell, at q = (0, 0, 1/2), is 50 cm⁻¹, with 48% of its kinetic energy on Eu, 22% on Ho and 19% on Ta. A mode can be low because its atoms are heavy, so these shares needn't show which atom is held most loosely.", "A separate calculation of its harmonic spectrum, by frozen waves, found no imaginary mode at its own wavevectors.", "The remaining notes are on the crystal's structure and ground state.", "Learned potentials relaxed some other structures of this formula and put them higher, and DFT didn't calculate them, so one may still be lower.", "Going by its formulas, the lowest mixture of competing phases holds more trivalent Eu than the crystal does. r²SCAN binds that ion too weakly, and so puts the crystal too low against that mixture.", "A further run in VASP shows that spin–orbit coupling may open, close or invert a gap in the ground state."]}, "run_times": {"this_property": ["Drawing of randomly displaced supercells: 3 s on 4 vCPUs (AMD EPYC).", "Our DFT code, r²SCAN single point, 74 runs (spin-polarised): from 22 s (60 atoms, 6 k-points) to 1.9 min (100 atoms, 12 k-points) on 16 vCPUs, summing to 72 min.", "Our DFT code, PBEsol+U single point (20 atoms, 36 k-points, spin-polarised): 39 s on 4 vCPUs (AMD EPYC).", "Our DFT code, PBEsol+U single point (20 atoms, 150 k-points, spin-polarised): 44 s on 16 vCPUs (AMD EPYC).", "Our DFT code, PBEsol+U relaxation (20 atoms, 36 k-points, spin-polarised, 8 steps): 1.9 min on 16 vCPUs (AMD EPYC).", "Our DFT code, PBEsol+U single point with band energies, 3 runs (20 atoms, 150 k-points, spin-polarised): from 49 s (bands at 10 k-points) to 77 s (bands at 97 k-points) on 16 vCPUs (AMD EPYC), summing to 3.0 min.", "Our DFT code, PBEsol+U DFPT permittivity and Born charges with their ground state (20 atoms, 36 k-points, 144-point k-mesh for the field's response in a reduced basis, spin-polarised): 5.0 min on 16 vCPUs (AMD EPYC).", "phono3py and FourPhonon, phonon Boltzmann transport with three-phonon scattering and randomly sampled four-phonon processes, after a fit of force constants to given forces (20 atoms, 315 three-phonon q-points): 5.5 min on 16 vCPUs (AMD EPYC).", "Together these used 24 vCPU-hours."]}}